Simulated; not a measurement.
{"material": "amorphous Zn₀.₆Al₀.₄O₀.₇₃N₀.₃₁ on 4H-SiC", "family": "amorphous insulators on GaN and silicon carbide", "design": {"channel": "4H-SiC", "host": "Zn", "guest": "Al", "share": 0.4, "nitrogen": 0.3}, "what": "one cell of amorphous Zn₀.₆Al₀.₄O₀.₇₃N₀.₃₁", "formula": "Al28Zn42N22O51", "method": "Quenched from the melt with the learned potential PET-MAD, which also gave the vibrations, and relaxed with its cell in r²SCAN (our DFT code). The gap with vibrations is from one snapshot, so its difference from the gap at rest is noisy. A gap is at Γ. It passes over one filled level for every 20 anions, and up to as many empty ones that are spread over fewer than ten atoms. The optical permittivity is from r²SCAN in VASP.", "check_against_measurements": {"summary": "Barriers for holes were compared with 18 photoemission values from three groups, mostly of simple oxides on GaN. A change of insulator within one group's values was 0.63 eV off, against 1.03 eV for predicting no change, but among the metal oxides alone it was hardly better than predicting no change. Barriers for electrons failed the same check (1.6 eV off, no better than no change), and oxynitrides, the interface's own dipole and the other properties are unchecked.", "properties": {"barrier for holes": {"bar": "missed, with an error in a change of 0.63 eV, where 0.5 was allowed and predicting no change gives 1.03", "least_change_taken_as_resolved": "0.65 eV"}}, "failed": {"barrier for electrons": "an error in a change of 1.63 eV, against a bar of 0.50 and 1.60 for predicting no change"}}, "known_limit": "Against 12 measured cases on GaN and SiC, ten of this method's conduction edges were within about 0.8 eV, as often high as low. MgO's was about 3 eV too low, and that of an oxide of Al and Ti 1.5 eV too high. So a change in the barrier for electrons between insulators was no better than predicting none.", "caveats": ["By our own rule, a cell is partly crystallised if its cations' strongest Bragg peak is over half a perfect crystal's. Glassy ones have 0.15 to 0.4 of it, and some lie between.", "The hybrid's gaps of these glasses can miss those of real films by about 2 eV either way. Silica's is 9.9 eV against a measured 8.9 (Afanas'ev and Stesmans, 2000), and MgO's barriers on GaN are 2.3 eV for holes and 0.1 for electrons, against a measured 1.2 and 2.8 (Supardan and colleagues, 2019)."], "quench_ps": 14.7, "partly_crystallised": false, "density_g_cm3": 3.957, "optical_permittivity_zz": 3.576, "gap_ev": {"r2scan": 1.817, "hse06": 2.82, "dielectric_dependent_pbe0": 3.79, "dielectric_dependent_pbe0_with_vibrations": 3.596}, "cations": {"Al": {"anions_around": 4.0, "median_bond_angstrom": 1.813}, "Zn": {"anions_around": 3.452, "median_bond_angstrom": 1.97}}, "largest_force_left_ev_angstrom": 0.035, "structure_from_learned_potential": {"lattice_angstrom": [[12.528, 0.0, 0.0], [0.0, 12.528, 0.0], [0.0, 0.0, 12.528]], "sites_fractional": [["O", 0.9447, 0.8807, 0.7202], ["N", 0.991, 0.3558, 0.3663], ["Zn", 0.5186, 0.9208, 0.137], ["Zn", 0.7696, 0.5939, 0.23], ["O", 0.8172, 0.5824, 0.0884], ["O", 0.1247, 0.3924, 0.5513], ["Zn", 0.3435, 0.7922, 0.9001], ["Zn", 0.2096, 0.7307, 0.6748], ["O", 0.346, 0.9282, 0.9828], ["Al", 0.9391, 0.042, 0.2039], ["O", 0.6631, 0.1174, 0.7955], ["Zn", 0.9861, 0.1419, 0.0027], ["O", 0.9955, 0.6184, 0.7652], ["Al", 0.1363, 0.9013, 0.3153], ["O", 0.468, 0.1231, 0.9401], ["Zn", 0.9203, 0.7489, 0.8015], ["Zn", 0.239, 0.4918, 0.59], ["Zn", 0.2835, 0.4169, 0.849], ["Zn", 0.9484, 0.315, 0.2234], ["O", 0.9186, 0.1757, 0.1621], ["O", 0.4668, 0.9541, 0.7857], ["Al", 0.7609, 0.113, 0.8985], ["Al", 0.7088, 0.1744, 0.4734], ["N", 0.5216, 0.2972, 0.0281], ["O", 0.7267, 0.9024, 0.6798], ["N", 0.0964, 0.2465, 0.9518], ["Al", 0.095, 0.0615, 0.4309], ["O", 0.286, 0.3515, 0.12], ["Al", 0.7632, 0.8072, 0.5793], ["O", 0.0919, 0.7935, 0.588], ["Al", 0.76, 0.3974, 0.5667], ["O", 0.6303, 0.1109, 0.3749], ["O", 0.0313, 0.3918, 0.7721], ["Zn", 0.5235, 0.8226, 0.5125], ["O", 0.2397, 0.1352, 0.0426], ["Al", 0.4664, 0.6741, 0.0481], ["O", 0.5017, 0.9564, 0.5811], ["Al", 0.8341, 0.9617, 0.7508], ["O", 0.4435, 0.4247, 0.8856], ["Al", 0.8152, 0.8433, 0.2037], ["Al", 0.1987, 0.4183, 0.2119], ["Zn", 0.8016, 0.2381, 0.0679], ["Zn", 0.6879, 0.442, 0.7911], ["Al", 0.0123, 0.3703, 0.634], ["Al", 0.6751, 0.6245, 0.6306], ["N", 0.6408, 0.7328, 0.5322], ["O", 0.3333, 0.4219, 0.6909], ["O", 0.4102, 0.81, 0.4094], ["Al", 0.9935, 0.8916, 0.5875], ["O", 0.4034, 0.0824, 0.3849], ["N", 0.248, 0.906, 0.2183], ["Zn", 0.3515, 0.2586, 0.691], ["Zn", 0.6181, 0.606, 0.4303], ["Al", 0.9831, 0.3185, 0.8935], ["Zn", 0.324, 0.7978, 0.151], ["N", 0.8772, 0.8578, 0.4997], ["O", 0.8031, 0.6891, 0.6593], ["Zn", 0.7934, 0.693, 0.9999], ["Zn", 0.1564, 0.0731, 0.667], ["N", 0.4617, 0.591, 0.3917], ["N", 0.9492, 0.4553, 0.9528], ["Al", 0.1139, 0.7032, 0.4833], ["Zn", 0.8671, 0.9823, 0.4002], ["Zn", 0.0354, 0.4662, 0.0753], ["Zn", 0.8831, 0.2613, 0.4154], ["Zn", 0.4741, 0.7059, 0.292], ["Zn", 0.9665, 0.4874, 0.4281], ["O", 0.6915, 0.4475, 0.9478], ["O", 0.8296, 0.8287, 0.0682], ["O", 0.1729, 0.5144, 0.8947], ["O", 0.517, 0.5472, 0.0646], ["N", 0.0253, 0.0017, 0.3146], ["Zn", 0.4462, 0.4516, 0.3491], ["O", 0.4981, 0.2637, 0.7584], ["Zn", 0.345, 0.9391, 0.3471], ["O", 0.0012, 0.8254, 0.919], ["Al", 0.1824, 0.2623, 0.0729], ["Zn", 0.4947, 0.17, 0.2886], ["N", 0.4843, 0.7728, 0.1592], ["N", 0.0451, 0.0302, 0.569], ["N", 0.2314, 0.6385, 0.5502], ["Zn", 0.4394, 0.3341, 0.1526], ["O", 0.2283, 0.8, 0.8018], ["Al", 0.6228, 0.2212, 0.707], ["O", 0.8341, 0.7287, 0.275], ["O", 0.6791, 0.5242, 0.315], ["O", 0.1609, 0.0471, 0.8245], ["Zn", 0.1173, 0.8977, 0.8469], ["O", 0.6974, 0.1406, 0.0214], ["N", 0.8466, 0.1212, 0.468], ["N", 0.7374, 0.3161, 0.4477], ["O", 0.0943, 0.7734, 0.3628], ["O", 0.9021, 0.4486, 0.5848], ["O", 0.6944, 0.5173, 0.5459], ["O", 0.98, 0.0014, 0.0699], ["Zn", 0.6953, 0.8876, 0.9285], ["O", 0.1532, 0.1917, 0.4275], ["Zn", 0.3874, 0.0183, 0.6763], ["N", 0.5017, 0.327, 0.2928], ["Zn", 0.8435, 0.2387, 0.7461], ["N", 0.8708, 0.2203, 0.9059], ["Al", 0.1287, 0.3295, 0.4187], ["Al", 0.4597, 0.9847, 0.9204], ["Zn", 0.6013, 0.6778, 0.8429], ["O", 0.484, 0.7265, 0.9184], ["N", 0.5365, 0.072, 0.1708], ["O", 0.9918, 0.6248, 0.4789], ["O", 0.6164, 0.1554, 0.5826], ["Al", 0.9287, 0.1169, 0.5869], ["O", 0.5714, 0.9351, 0.9883], ["O", 0.0936, 0.3317, 0.1608], ["O", 0.9665, 0.2431, 0.6336], ["O", 0.2226, 0.4048, 0.3459], ["N", 0.817, 0.9768, 0.8952], ["Zn", 0.9268, 0.7569, 0.3948], ["Al", 0.5593, 0.153, 0.0487], ["O", 0.3196, 0.6892, 0.038], ["Al", 0.4487, 0.2622, 0.897], ["O", 0.8554, 0.0872, 0.7007], ["Zn", 0.2667, 0.0, 0.1013], ["O", 0.8293, 0.372, 0.1315], ["Al", 0.9137, 0.9116, 0.9854], ["Al", 0.8142, 0.4589, 0.0218], ["Al", 0.0377, 0.5147, 0.8461], ["N", 0.297, 0.1297, 0.6307], ["N", 0.6002, 0.5652, 0.7427], ["N", 0.7265, 0.3293, 0.6967], ["Zn", 0.2194, 0.5841, 0.0223], ["Al", 0.5503, 0.4368, 0.9891], ["Zn", 0.2922, 0.1276, 0.4769], ["N", 0.8091, 0.977, 0.2477], ["Zn", 0.925, 0.6024, 0.6249], ["Zn", 0.355, 0.6647, 0.4678], ["Zn", 0.6738, 0.0435, 0.2374], ["O", 0.1486, 0.535, 0.1485], ["Al", 0.204, 0.1566, 0.9016], ["Zn", 0.5252, 0.0652, 0.4809], ["O", 0.7397, 0.7451, 0.8745], ["Zn", 0.6012, 0.9877, 0.7059], ["Zn", 0.6471, 0.3734, 0.3387], ["Zn", 0.4719, 0.4823, 0.739], ["O", 0.2069, 0.9726, 0.4238], ["O", 0.3042, 0.2546, 0.8604]]}, "structure_after_r2scan": {"lattice_angstrom": [[12.207, -0.216, -0.213], [-0.216, 12.529, 0.111], [-0.213, 0.111, 12.699]], "sites_fractional": [["O", 0.9529, 0.882, 0.7253], ["N", 0.9966, 0.3613, 0.3628], ["Zn", 0.5194, 0.9266, 0.1355], ["Zn", 0.7713, 0.5894, 0.2239], ["O", 0.8323, 0.5823, 0.0908], ["O", 0.1301, 0.3923, 0.5494], ["Zn", 0.3443, 0.7972, 0.8993], ["Zn", 0.2105, 0.7343, 0.6755], ["O", 0.3479, 0.9288, 0.9892], ["Al", 0.9332, 0.0422, 0.2021], ["O", 0.6586, 0.1139, 0.7903], ["Zn", 0.9836, 0.141, 0.0021], ["O", 0.9969, 0.6221, 0.7639], ["Al", 0.133, 0.9034, 0.3133], ["O", 0.4675, 0.1275, 0.9355], ["Zn", 0.9034, 0.742, 0.8007], ["Zn", 0.2426, 0.4992, 0.5918], ["Zn", 0.2809, 0.4156, 0.8472], ["Zn", 0.9505, 0.3108, 0.225], ["O", 0.9162, 0.1752, 0.159], ["O", 0.4626, 0.9484, 0.7918], ["Al", 0.7558, 0.1091, 0.8979], ["Al", 0.7073, 0.1757, 0.4744], ["N", 0.5267, 0.3013, 0.0283], ["O", 0.7261, 0.8964, 0.6827], ["N", 0.0984, 0.2486, 0.9531], ["Al", 0.0931, 0.0608, 0.43], ["O", 0.2928, 0.3543, 0.1206], ["Al", 0.759, 0.8057, 0.5816], ["O", 0.089, 0.7932, 0.5879], ["Al", 0.7622, 0.3977, 0.5681], ["O", 0.6265, 0.1072, 0.3781], ["O", 0.0356, 0.3946, 0.7713], ["Zn", 0.5186, 0.8206, 0.5155], ["O", 0.243, 0.1367, 0.0444], ["Al", 0.475, 0.6819, 0.0476], ["O", 0.4971, 0.9513, 0.5869], ["Al", 0.838, 0.9596, 0.7534], ["O", 0.4436, 0.4256, 0.8864], ["Al", 0.7981, 0.8443, 0.2026], ["Al", 0.2067, 0.4155, 0.212], ["Zn", 0.8027, 0.2413, 0.0608], ["Zn", 0.6948, 0.4384, 0.7903], ["Al", 0.0184, 0.3706, 0.6342], ["Al", 0.6724, 0.62, 0.6313], ["N", 0.6346, 0.7276, 0.534], ["O", 0.3296, 0.4179, 0.6907], ["O", 0.4103, 0.8081, 0.403], ["Al", 0.9926, 0.8914, 0.5896], ["O", 0.4008, 0.0827, 0.3851], ["N", 0.2459, 0.9038, 0.2174], ["Zn", 0.3464, 0.2577, 0.6919], ["Zn", 0.6169, 0.6042, 0.4284], ["Al", 0.9846, 0.3207, 0.8921], ["Zn", 0.3254, 0.8016, 0.1475], ["N", 0.8717, 0.8576, 0.5012], ["O", 0.8049, 0.6888, 0.662], ["Zn", 0.8072, 0.693, 0.0011], ["Zn", 0.156, 0.0728, 0.672], ["N", 0.4552, 0.5869, 0.3863], ["N", 0.9534, 0.4567, 0.9486], ["Al", 0.111, 0.7078, 0.4837], ["Zn", 0.8622, 0.9828, 0.3995], ["Zn", 0.0382, 0.4624, 0.0761], ["Zn", 0.887, 0.2639, 0.4155], ["Zn", 0.4729, 0.7053, 0.2903], ["Zn", 0.9631, 0.4871, 0.4281], ["O", 0.6952, 0.4526, 0.9446], ["O", 0.8157, 0.8315, 0.0694], ["O", 0.181, 0.5182, 0.8924], ["O", 0.5285, 0.5556, 0.0581], ["N", 0.0212, 0.0021, 0.3133], ["Zn", 0.4238, 0.4446, 0.3492], ["O", 0.5018, 0.2743, 0.7591], ["Zn", 0.3454, 0.9386, 0.3457], ["O", 0.9887, 0.8184, 0.9247], ["Al", 0.1863, 0.2618, 0.0743], ["Zn", 0.4906, 0.1713, 0.289], ["N", 0.493, 0.7759, 0.1607], ["N", 0.046, 0.0295, 0.5671], ["N", 0.2325, 0.6452, 0.5525], ["Zn", 0.4514, 0.335, 0.1528], ["O", 0.2238, 0.8048, 0.8007], ["Al", 0.6211, 0.2216, 0.7047], ["O", 0.823, 0.7313, 0.2741], ["O", 0.6891, 0.526, 0.3224], ["O", 0.1539, 0.0474, 0.8274], ["Zn", 0.1011, 0.8919, 0.8383], ["O", 0.6955, 0.1401, 0.0171], ["N", 0.8464, 0.122, 0.4662], ["N", 0.7411, 0.3175, 0.4506], ["O", 0.0882, 0.7762, 0.3636], ["O", 0.9077, 0.4489, 0.5838], ["O", 0.6926, 0.515, 0.5488], ["O", 0.9767, 0.0012, 0.0727], ["Zn", 0.6895, 0.8764, 0.9296], ["O", 0.1546, 0.1928, 0.4273], ["Zn", 0.3856, 0.015, 0.6811], ["N", 0.4971, 0.3278, 0.2975], ["Zn", 0.8475, 0.2316, 0.7425], ["N", 0.87, 0.2187, 0.9026], ["Al", 0.1354, 0.3312, 0.4197], ["Al", 0.4604, 0.9885, 0.9224], ["Zn", 0.5957, 0.6667, 0.8432], ["O", 0.4932, 0.7362, 0.9189], ["N", 0.5285, 0.0794, 0.1695], ["O", 0.9854, 0.6261, 0.4777], ["O", 0.612, 0.1603, 0.5805], ["Al", 0.9312, 0.1162, 0.5854], ["O", 0.5768, 0.9437, 0.9912], ["O", 0.0982, 0.3266, 0.1617], ["O", 0.9734, 0.2414, 0.634], ["O", 0.238, 0.4029, 0.346], ["N", 0.8141, 0.9754, 0.8932], ["Zn", 0.9176, 0.7599, 0.3957], ["Al", 0.5581, 0.1573, 0.0483], ["O", 0.3252, 0.6933, 0.036], ["Al", 0.45, 0.2675, 0.8959], ["O", 0.8573, 0.0831, 0.6962], ["Zn", 0.2683, 0.0018, 0.104], ["O", 0.8354, 0.3729, 0.1262], ["Al", 0.909, 0.91, 0.9878], ["Al", 0.8206, 0.4624, 0.0195], ["Al", 0.0419, 0.5182, 0.8434], ["N", 0.2996, 0.127, 0.6306], ["N", 0.6024, 0.5591, 0.7434], ["N", 0.7318, 0.3286, 0.697], ["Zn", 0.2276, 0.5795, 0.0234], ["Al", 0.5537, 0.4424, 0.9878], ["Zn", 0.2934, 0.1224, 0.4793], ["N", 0.7999, 0.9766, 0.2477], ["Zn", 0.9279, 0.6046, 0.6229], ["Zn", 0.3544, 0.661, 0.4641], ["Zn", 0.6668, 0.0481, 0.2417], ["O", 0.1572, 0.5327, 0.1493], ["Al", 0.2016, 0.1563, 0.9044], ["Zn", 0.5212, 0.0614, 0.4856], ["O", 0.7431, 0.7388, 0.8753], ["Zn", 0.6004, 0.9796, 0.7116], ["Zn", 0.6431, 0.3772, 0.3462], ["Zn", 0.476, 0.4672, 0.7368], ["O", 0.2062, 0.9734, 0.4228], ["O", 0.3026, 0.2543, 0.8561]]}, "run_times": ["r²SCAN and HSE06 on the channel's crystal in our DFT code (8 atoms): 8 s on 16 vCPUs (Intel Xeon).", "melt, quench and vibrations of the glass with PET-MAD, 6 runs (143 atoms): 1,953 to 4,898 s each on 4 vCPUs (AMD EPYC, Intel Xeon).", "r²SCAN relaxation of the glass in our DFT code, 6 runs (143 atoms): 219 to 388 s each on 16 vCPUs (AMD EPYC, Intel Xeon).", "levels of the glass in our DFT code, once with HSE06 and twice with dielectric-dependent PBE0, 6 runs (143 atoms): 472 to 660 s each on 16 vCPUs (AMD EPYC).", "melt and quench of the insulator on the channel with PET-MAD, 10 runs (311 atoms): 677 to 2,107 s each on 16 vCPUs (AMD EPYC, Intel Xeon).", "r²SCAN relaxation of the stack in our DFT code, 10 runs (407 atoms): 187 to 512 s each on 16 vCPUs (AMD EPYC)."]}